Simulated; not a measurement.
{"formula": "GaWMoO6", "space_group": "Pc", "property": "dielectric response", "method": {"name": "r²SCAN+U (U = 3 eV on W and 2.7 eV on Mo) finite displacements for the vibrations and the Born charges, by forces and Berry phases, and HSE06 perturbation theory for the electronic permittivity, at 0 K, in its magnetic order", "program": "dft", "known_error": "In our tests of this method on magnetic insulators in which HSE06 gave a value, most of them with a U, the electronic permittivity was typically 5% from the measured one (12 crystals, whose mean errors reached 10%), and the static one typically 7% (15, many measured at room temperature, whose mean errors reached 21%), but no tested crystal had a moment on a 4d or 5d metal."}, "notes": ["Perturbation theory here doesn't take r²SCAN with spin, so the electronic permittivity is HSE06's, on the same structure.", "The indices and the reflectance, at normal incidence, hold well below the gap and above the vibrations, and the polarisability is by Clausius and Mossotti's relation. A single permittivity is a mean over directions, and the single index and the reflectance follow from the mean electronic permittivity. The principal indices are listed lowest first, and the birefringence is their spread.", "Tensors have x along a and y in the plane of a and b, and a Born tensor is that of the atom at its site's listed position, with a row for each direction of the field. An element's sites are numbered in the structure's order.", "The listed frequencies are harmonic, at Γ and transverse, with each degenerate set given once. Stability away from Γ wasn't calculated.", "The static permittivity is for a cell that keeps its shape, so it leaves out any part from a piezoelectric strain.", "The values leave out spin–orbit coupling.", "The remaining notes are on the crystal's structure and ground state.", "The gap in r²SCAN+U may be too narrow, but a U on Mo or W can also open a gap in a crystal that is really a metal.", "The magnetic orders were compared without spin–orbit coupling, which is strong on W, and can change which is lowest.", "r²SCAN+U can choose the wrong magnetic order, or give one to a crystal that really has none.", "With a U, an order of the d orbitals can distort a crystal far more than it really does."], "caution": "Some of these results are doubtful; see the notes after them.", "structure": {"cell": {"a": 4.598, "b": 4.6, "c": 10.345, "beta": 115.74}, "sites": [["Ga", "2a", 0, 0.2484, 0], ["W", "2a", 0.3285, 0.2532, 0.3336], ["Mo", "2a", 0.665, 0.247, 0.6641], ["O", "2a", 0.0444, 0.0411, 0.838], ["O", "2a", 0.2966, 0.4573, 0.4951], ["O", "2a", 0.3586, 0.0571, 0.1658], ["O", "2a", 0.6353, 0.4482, 0.8342], ["O", "2a", 0.7005, 0.0561, 0.4988], ["O", "2a", 0.9744, 0.4424, 0.1663]], "relaxed_in": "r²SCAN+U (U = 3 eV on W and 2.7 eV on Mo)", "starting_structure": "a calculated one from the Alexandria database"}, "values": {"static_permittivity": 25.9, "electronic_permittivity": 6.15, "ionic_permittivity": 19.8, "refractive_index": 2.48, "principal_refractive_indices": [2.432, 2.443, 2.561], "birefringence": 0.128, "reflectance_below_the_gap": 0.181, "electronic_polarisability_Å3_per_formula_unit": 14.9, "static_permittivity_tensor": [[27.3, 0, -3.2], [0, 27.4, 0], [-3.2, 0, 23.1]], "electronic_permittivity_tensor": [[5.92, 0, 0.01], [0, 5.97, 0], [0.01, 0, 6.56]], "born_charges_e": [{"site": "Ga", "mean": 3.85, "tensor": [[3.86, 0.22, -0.09], [0.23, 3.86, 0.1], [-0.15, -0.21, 3.82]]}, {"site": "W", "mean": 6.84, "tensor": [[6.62, 1.54, 0.01], [1.54, 6.7, 0.23], [0.05, -0.11, 7.19]]}, {"site": "Mo", "mean": 5.42, "tensor": [[5.29, 1.15, -0.63], [1.17, 5.28, 0.55], [-0.62, 0.6, 5.7]]}, {"site": "O1", "mean": -2.67, "tensor": [[-2.82, 1.65, -0.08], [1.71, -2.95, 0.07], [-0.23, 0.24, -2.26]]}, {"site": "O2", "mean": -2.48, "tensor": [[-2.02, 0.78, 0.19], [0.84, -2.19, -0.23], [0.35, -0.38, -3.23]]}, {"site": "O3", "mean": -2.7, "tensor": [[-2.78, 1.53, 0.69], [1.53, -2.89, -0.61], [0.68, -0.48, -2.44]]}, {"site": "O4", "mean": -2.98, "tensor": [[-3.22, 1.87, 0.52], [1.83, -3.14, -0.53], [0.45, -0.45, -2.59]]}, {"site": "O5", "mean": -2.57, "tensor": [[-2.1, 0.68, -0.03], [0.63, -1.96, 0.04], [-0.01, -0.01, -3.66]]}, {"site": "O6", "mean": -2.69, "tensor": [[-2.83, 1.46, -0.58], [1.48, -2.72, 0.66], [-0.52, 0.71, -2.53]]}], "infrared_active_frequencies_cm-1": [102, 102, 130, 134, 145, 153, 212, 214, 218, 225, 234, 236, 240, 251, 254, 257, 272, 274, 290, 290, 298, 302, 305, 306, 359, 376, 379, 414, 432, 432, 459, 461, 478, 480, 490, 491, 507, 521, 538, 555, 559, 583, 610, 626, 645, 657, 674, 697, 713, 798, 821], "permittivity_that_each_adds": [0.29, 0.54, 0.14, 0.59, 0.78, 0.06, 0.57, 0.74, 0.08, 2.55, 0.07, 2.16, 0.56, 0.24, 0.19, 1.02, 0.32, 0.44, 0.32, 0.39, 0.6, 0.55, 0.4, 0.14, 0.01, 1.08, 1.82, 0.0, 0.0, 0.0, 0.04, 0.07, 0.07, 0.03, 0.01, 0.23, 0.28, 0.54, 0.57, 0.63, 0.29, 0.09, 0.05, 0.09, 0.06, 0.01, 0.02, 0.01, 0.01, 0.0, 0.0], "other_optical_frequencies_cm-1": [], "highest_polar_longitudinal_frequency_cm-1": 821}, "ground_state": {"method": "r²SCAN+U", "program": "dft", "energy_above_hull_meV_per_atom": 39, "magnetic_order": "antiferromagnetic"}, "notes_on_the_results": {"notes": ["Of the 19.8 that the ions add to the mean permittivity, 2.55 comes from the vibration at 225 cm⁻¹ (kinetic energy 51% O, 28% W and 19% Mo), 2.16 from that at 236 cm⁻¹ (44% O, 33% Ga and 15% Mo) and 1.82 from that at 379 cm⁻¹ (82% O and 16% Mo). The lowest vibration that adds 0.1 or more is at 102 cm⁻¹ (73% W and 15% Mo), and adds 0.29. The polar vibrations' mean frequency, weighted by what each adds and taken over inverse squares, is 227 cm⁻¹.", "The lowest optical vibration's kinetic energy is 73% W and 15% Mo, and the highest one's 100% O.", "Where the gap without exact exchange is narrow or closed, as it is here, HSE06's electronic permittivity can be far off.", "For comparison, the crystal was relaxed again and calculated wholly in PBEsol, with a U of 4.38 eV on Mo and 6.2 eV on W. Its volume there is the same. Its gap on the k-mesh is then 1.32 eV. That gives a mean electronic permittivity of 6.16 and a static one of 24.4, with the lowest vibration at 104 cm⁻¹. That relaxation, and any run in PBEsol with phonons or Berry phases, count in this record's times, but not in its values.", "The remaining notes are on the crystal's structure and ground state.", "The crystal's relaxation began in space group P4_2nm with 18 atoms in the primitive cell, and didn't keep that symmetry.", "A U works against bonds between atoms of Mo or W, and favours moments in their place. In this crystal, atoms of Mo or W have moments, and their polyhedra share edges or faces. Not all such neighbours really bond. But if these do, their moments, their couplings and the gap may be false, and a form with shorter bonds may be more stable. An oxide may also seem much more stable than it is: of 36 with such moments, the U lowered the energy above the hull in 28, and by over 100 meV per atom in 11."]}, "run_times": {"this_property": ["r²SCAN+U finite-difference Γ-point phonons with their ground state (18 atoms, 120 k-points, spin-polarised): 28 min on 16 vCPUs (AMD EPYC).", "r²SCAN+U single point with Berry-phase polarisation, 55 runs (18 atoms, 256 k-points, spin-polarised): 34 to 66 s each on 16 vCPUs (AMD EPYC), summing to 45 min.", "HSE06 single point (18 atoms, 48 k-points, spin-polarised): 9.3 min on 16 vCPUs (AMD EPYC).", "HSE06 DFPT permittivity and Born charges with their ground state (18 atoms, 48 k-points, further k-points of its own for the field's response, spin-polarised): 13 min on 32 vCPUs (AMD EPYC).", "PBEsol+U single point, 3 runs (spin-polarised): from 25 s (36 atoms, 32 k-points) to 34 s (18 atoms, 196 k-points) on 16 vCPUs (AMD EPYC), summing to 86 s.", "PBEsol+U search for the lowest filling of the orbitals (36 atoms, 12 k-points, spin-polarised, light settings): 2.5 min on 4 vCPUs (AMD EPYC).", "PBEsol+U relaxation, 2 runs (36 atoms, spin-polarised): 77 s (96 k-points, 2 steps) and 80 s (32 k-points, 9 steps) on 16 vCPUs (AMD EPYC).", "PBEsol+U single point with band energies, 2 runs (18 atoms, 196 k-points, spin-polarised): 35 s (bands at 51 k-points) and 53 s (bands at 179 k-points) on 16 vCPUs (AMD EPYC).", "PBEsol+U DFPT Γ-point phonons, permittivity and Born charges with their ground state (18 atoms, 72 k-points, further k-points of its own for the field's response, spin-polarised): 4.2 min on 16 vCPUs (AMD EPYC).", "Together these used 31 vCPU-hours."]}}